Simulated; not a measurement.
{"formula": "Ni2Rh3Pt3", "space_group": "Pmmm", "property": "electric field gradients and quadrupole couplings", "method": {"name": "r²SCAN", "program": "our DFT code", "known_error": "These runs use our DFT code's usual PAW data, as the ground state did."}, "notes": ["The gradients are for atoms at rest. Vzz is the tensor's principal value of largest size. A coupling is the size of eQVzz/h, for the isotope's tabulated quadrupole moment Q (Stone, IAEA, INDC(NDS)-0833, 2021). A site's number counts its element's sites in the structure's order.", "Spin–orbit coupling is left out, which can move the gradients at and beside Pt. In our tests it moved some heavy elements' by next to nothing, and Bi's in Bi₂Se₃ by over half.", "The gradients are those of the magnetic state, whose order, uneven filling of the orbitals or slight distortion can give a site a gradient or an asymmetry that the structure's symmetry forbids. Where it makes a site's atoms differ, the largest is given. An NQR line leaves out the hyperfine field of that order, which would split it.", "The remaining notes are on the crystal's structure and ground state.", "r²SCAN can give a metal moments that are too large, or that the real one lacks, and can choose the wrong order."], "caution": "Some of these results are doubtful; see the notes after them.", "values": {"sites": {"Ni": {"Vzz_1e21_V_per_m2": -1.41, "asymmetry": 0.21, "isotope": "61Ni", "quadrupole_coupling_size_MHz": 5.54, "highest_NQR_line_MHz": 2.79}, "Rh1": {"Vzz_1e21_V_per_m2": 1.62, "asymmetry": 0.02}, "Rh2": {"Vzz_1e21_V_per_m2": 1.32, "asymmetry": 0.76}, "Rh3": {"Vzz_1e21_V_per_m2": -1.3, "asymmetry": 0.93}, "Pt1": {"Vzz_1e21_V_per_m2": -3.51, "asymmetry": 0.12, "Vzz_axis": "along b"}, "Pt2": {"Vzz_1e21_V_per_m2": -4.1, "asymmetry": 0.23, "Vzz_axis": "along c"}}}, "structure": {"cell": {"a": 3.784, "b": 3.796, "c": 7.626}, "sites": [["Ni", "2q", 0, 0, 0.2457], ["Rh", "1b", 0.5, 0, 0], ["Rh", "1e", 0, 0.5, 0], ["Rh", "1g", 0, 0.5, 0.5], ["Pt", "1d", 0.5, 0, 0.5], ["Pt", "2t", 0.5, 0.5, 0.2475]], "relaxed_in": "r²SCAN", "starting_structure": "a calculated one from the Alexandria database"}, "ground_state": {"method": "r²SCAN", "program": "our DFT code", "energy_above_hull_meV_per_atom": 26, "magnetic_order": "ferromagnetic"}, "notes_on_the_results": {"notes": ["By Löwdin's projections in our DFT code, Pt1's d orbitals hold 8.95 electrons, and dxy + dx²−y² − (dxz + dyz)/2 − dz² is +0.07, with z along the axis of Vzz; Pt2's d orbitals hold 8.91 electrons, and dxy + dx²−y² − (dxz + dyz)/2 − dz² is +0.05, with z along the axis of Vzz. These counts move charge from anions to cations, so they compare only between sites with like neighbours, and to about 0.03 electron. A positive imbalance makes Vzz more positive, but uneven p orbitals, which aren't counted, often outweigh it.", "The gradient at Pt1 and Pt2 is what is left of large parts that cancel.", "The gradient at Ni is less sure than the known error says. In our repeats of gradients over 0.3 × 10²¹ V/m² that passed our other checks, our DFT code's and VASP's sizes differed by over a quarter at 17 of 48 sites of Ni, against 4% of the sites of most other elements.", "At Ni, Rh1, Rh2 and Rh3, a coarser mesh of k-points may change the gradient by up to a quarter, or by 0.04 × 10²¹ V/m² where it is small.", "We haven't compared a gradient at Pt1 and Pt2 with measurement, so the known error doesn't cover it.", "Where the asymmetry is near 1, Vzz's sign and axis say little."]}, "run_times": {"this_property": ["Our DFT code, r²SCAN single point with electric field gradients, 3 runs (8 atoms, 3,564 k-points, spin-polarised): 55 s to 2.7 min each on 16 vCPUs (Intel Xeon), summing to 5.4 min.", "Our DFT code, r²SCAN search for the lowest filling of the orbitals with electric field gradients (8 atoms, 3,564 k-points, spin-polarised): 4.2 min on 16 vCPUs (Intel Xeon).", "Our DFT code, r²SCAN single point with electric field gradients on a coarser k-mesh as a check (8 atoms, 1,690 k-points, spin-polarised): 84 s on 16 vCPUs (Intel Xeon).", "Our DFT code, r²SCAN single point (8 atoms, 800 k-points, spin-polarised): 38 s on 16 vCPUs (AMD EPYC).", "Together these used 3.1 vCPU-hours."]}}